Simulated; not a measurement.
{"formula": "RbK2VO4", "space_group": "I-42m", "property": "effective masses", "method": {"name": "r²SCAN without spin–orbit coupling or phonons, as the bare bands' conductivity masses, averaged over each edge's carriers at 300 K", "program": "The DFT code and BoltzTraP2 26.3.1", "known_error": "We have no test on bands as narrow as its holes', whose masses depend strongly on the functional, and whose real carriers often hop as small polarons, while in our tests the electrons' masses of 12 semiconductors were 8% off HSE06's."}, "notes": ["A carrier's mass is the harmonic mean over directions.", "The distance to the next band is the least at one k-point, among the states within 0.1 eV of the edge.", "Values are capped at 50 mₑ. A heavier mass is only rough, and the interpolation's noise can make it far too light.", "Coordinates of k are in the reciprocal axes of the conventional cell.", "The remaining notes are on the crystal's structure and ground state.", "In a chromate or an alkali metal's vanadate, the gap in r²SCAN can be too wide, as four were by 15 to 23% in our tests."], "caution": "Some of these results are doubtful; see the notes after them.", "values": {"electron_mass_mₑ": 2.8, "electron_masses_by_direction_mₑ": {"in the ab plane": 2.3, "along c": 5.1}, "electron_density_of_states_mass_mₑ": 2.7, "effective_density_of_conduction_states_at_300_K_per_cm3": 1.1e+20, "conduction_bottom_at": "zone-boundary point k = (0, 0, 1)", "distance_to_the_next_conduction_band_eV": 0.17, "hole_mass_mₑ": 7.1, "hole_masses_by_direction_mₑ": {"in the ab plane": 4.8, "along c": "over 50"}, "hole_density_of_states_mass_mₑ": 13, "effective_density_of_valence_states_at_300_K_per_cm3": 1.2e+21, "valence_top_at": "zone-boundary point k = (0.5, 0.5, 0)", "distance_to_the_next_valence_band_eV": 0.04}, "structure": {"cell": {"a": 6.447, "c": 7.368}, "sites": [["Rb", "2a", 0, 0, 0], ["K", "4d", 0, 0.5, 0.25], ["V", "2b", 0, 0, 0.5], ["O", "8i", 0.1551, 0.1551, 0.3674]], "relaxed_in": "r²SCAN", "starting_structure": "a calculated one from the Alexandria database"}, "ground_state": {"method": "r²SCAN", "program": "dft", "energy_above_hull_meV_per_atom": 38, "magnetic_order": "none"}, "notes_on_the_results": {"notes": ["Holes, whose edge lies at the zone-boundary point k = (0.5, 0.5, 0): 4.78 mₑ in the ab plane and over 470 along c, with a harmonic mean of 7.13. Their density-of-states mass, with all bands and valleys, is 13.2 mₑ. At the edge's own wavevector, the next band lies 0.18 eV lower. Among the states within 0.1 eV of the edge, that vertical distance falls to about 0.04 eV.", "HSE06 puts the conduction bottom at Γ, so the electrons' masses may differ from these.", "The remaining notes are on the crystal's structure and ground state.", "Another structure of this formula, one from our own calculations in space group P2_1/m, lies 33 meV per atom below the crystal."]}, "run_times": {"this_property": ["r²SCAN single point with band energies, 2 runs (8 atoms, 75 k-points): 8 s (bands at 40 k-points) and 9 s (bands at 3 k-points) on 4 vCPUs (Intel Xeon).", "r²SCAN single point with band energies, 3 runs (8 atoms, 75 k-points): from 16 s to 18 s (both of those: bands at 320 k-points) on 16 vCPUs (Intel Xeon), summing to 51 s.", "BoltzTraP2, band interpolation and Boltzmann transport (8 atoms, 5 bands, 218 irreducible k-points): 8 s on 4 vCPUs (AMD EPYC).", "Together these used 15 vCPU-minutes."]}}